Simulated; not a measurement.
{"formula": "CuInTe2", "space_group": "I-42d", "property": "the elastic constants, and the bulk, shear and Young's moduli", "method": {"name": "small strains, starting from the crystal as relaxed in revPBE", "program": "our DFT code", "run_in": "revPBE", "as_run": ["Our DFT code strained the relaxed crystal, in revPBE."], "in_general": "The cell is strained slightly along each independent direction, its atoms are relaxed, and the elastic constants are read from the stresses, in the ground state's own method and magnetic order. The moduli are Hill's means for a dense polycrystal at 0 K. They say how a perfect crystal gives at first, and nothing of when it yields or breaks. Our DFT code, VASP or ABINIT gives the forces and stresses, and our own scripts fit the constants to them. Outside our DFT code they also relax the atoms, and they correct VASP's stress for its cutoff."}, "notes": ["Our DFT code strained the relaxed crystal, in revPBE."], "structure": {"cell": {"a": 6.354, "c": 12.762}, "sites": [["Cu", "4a", 0, 0, 0], ["In", "4b", 0, 0, 0.5], ["Te", "8d", 0.2159, 0.25, 0.125]], "relaxed_in": "revPBE", "starting_structure": "a measured one from the Crystallography Open Database"}, "values": {"bulk_modulus_in_GPa": 38, "shear_modulus_in_GPa": 19, "Young's_modulus_in_GPa": 48}, "notes_on_the_results": {"notes": ["Elastic constants in GPa (atoms relaxed under strains of about 2%, x along a and y in the plane of a and b): C₁₁ = 54.2, C₁₂ = 30.8, C₁₃ = 30.1, C₃₃ = 54.1, C₄₄ = 25.4, C₆₆ = 25.9.", "A polycrystal, by Hill's mean: bulk modulus 38.3 GPa, shear modulus 18.8 GPa, Young's modulus 48.5 GPa, Poisson's ratio 0.29."]}, "run_times": {"this_calculation": ["Our DFT code, revPBE relaxation in a fixed cell for the elastic constants, 4 runs (8 atoms, 11×11×11 k-mesh): from 98 s to 5.9 min (both of those: 5 steps) on 16 vCPUs, summing to 14 min."]}}